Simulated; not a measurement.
{"formula": "PdO2", "space_group": "Pnnm", "property": "surface energy and band edges", "of": {"face": "(1 0 0)", "termination": "O, with Pd at 0.63 Å beneath it as cut"}, "method": {"name": "r²SCAN on a slab, with HSE06 for the band edges that are marked so", "program": "dft", "known_error": "In our tests on ten faces, ionisation energies were on average 0.4 eV off in HSE06 and 0.8 in r²SCAN, and up to 1.1 and 1.7 too low (MgO), and seven faces' affinities 0.3 and 0.4 eV off on average, and up to 0.9 and 1.2; the surface energy is untested."}, "notes": ["The band edges given are the crystal's own.", "The surface stress is rough: in our test on one face of a metal, it went from 0.8 to 1.9 N/m with the mesh and the thickness.", "The cut breaks 14.4 Pd–O (1.99 Å) bonds per nm², for the two new faces together.", "The slab is bare and stoichiometric. A learned potential (PET-OMat) chose its cut and starting positions, from which r²SCAN relaxed it, with its middle held. A reconstruction may have been missed."], "caution": "Some of these results are doubtful; see the notes after them.", "values": {"surface_energy_J_per_m2": 1.6, "ionisation_energy_eV": 7.38, "electron_affinity_eV": 6.94, "ionisation_energy_hse06_eV": 8.49, "electron_affinity_hse06_eV": 7.09, "work_function_eV": 7.18, "gap_at_face_eV": 0.0, "tensile_surface_stress_averaged_over_directions_N_per_m": 1.2, "outer_atoms_move_out_from_slab_middle_A": {"O": 0.24}}, "structure": {"cell": {"a": 4.499, "b": 4.507, "c": 3.092}, "sites": [["Pd", "2a", 0, 0, 0], ["O", "4g", 0.3599, 0.2576, 0]], "relaxed_in": "r²SCAN", "starting_structure": "a calculated one from the Open Quantum Materials Database", "slab": {"atoms": 30, "thickness_A": 22.5, "surface_cell": {"a": 3.09, "b": 4.51, "gamma": 90.0}}}, "ground_state": {"method": "r²SCAN", "program": "dft", "energy_above_hull_meV_per_atom": 0, "magnetic_order": "none"}, "notes_on_the_results": {"notes": ["The face has states of its own at the Fermi level. Moments or a larger reconstruction could open a gap and lower the energy.", "HSE06 was run on a mesh that is coarse for a slab with no gap, so its band edges are less sure.", "The remaining notes are on the crystal's structure and ground state.", "In r²SCAN, a gap as narrow as this crystal's is often half the real one, or less."]}, "run_times": {"this_property": ["The learned potential PET-OMat, first guess at the structure, which DFT may not use (6 atoms): 9 s on 4 vCPUs (AMD EPYC).", "The learned potential PET-OMat, screening and relaxations of candidate slabs, 3 runs (at most 128 atoms): from 36 s (1 face) to 3.8 min (13 faces) on 16 vCPUs, summing to 5.1 min.", "r²SCAN relaxation in a fixed cell, 9 runs (cell with vacuum): from 8 s (18 atoms, 40 k-points, 5 steps) to 1.7 min (42 atoms, 72 k-points, 4 steps) on 16 vCPUs, summing to 3.8 min.", "r²SCAN single point, 9 runs: from 6 s (6 atoms, 3,240 k-points) to 48 s (18 atoms, 234 k-points, cell with vacuum) on 16 vCPUs, summing to 4.0 min.", "r²SCAN single point, 3 runs (cell with vacuum): from 8 s (18 atoms, 35 k-points) to 16 s (30 atoms, 28 k-points) on 4 vCPUs (AMD EPYC), summing to 33 s.", "r²SCAN single point with band energies, 2 runs (cell with vacuum): 48 s (42 atoms, 162 k-points, bands at 28 k-points) and 49 s (30 atoms, 234 k-points, bands at 44 k-points) on 16 vCPUs (AMD EPYC).", "r²SCAN single point with band energies, 2 runs (6 atoms, bands at 1 k-point): 5 s (250 k-points) and 7 s (432 k-points) on 4 vCPUs.", "HSE06 single point with band energies (6 atoms, 250 k-points, bands at 5 k-points): 10 s on 16 vCPUs (Intel Xeon).", "HSE06 single point, 3 runs (cell with vacuum): from 34 s (18 atoms, 35 k-points) to 2.5 min (30 atoms, 28 k-points) on 16 vCPUs, summing to 4.0 min.", "Together these used 5.1 vCPU-hours.", "These runs were for 3 cuts of its faces together."]}}